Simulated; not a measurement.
{"subject": "InAlP₂ with S on 1.56% of the P sites (3.4×10²⁰ cm⁻³)", "series": ["Dopants on 1.56% of the P sites of InAlP₂ (3.4×10²⁰ cm⁻³)", "S on P in InAlP₂"], "host": {"name": "InAlP₂", "space_group": "P-4m2", "conventional_vectors_ang": {"a": [0.0, -4.016, 0.0], "b": [4.016, 0.0, 0.0], "c": [0.0, 0.0, 5.694]}, "about": "Its lattice was relaxed beforehand in our DFT code, with r²SCAN. It's an ordered model of an alloy whose real crystals are usually disordered.", "conduction_edge_at": "M", "valence_edge_at": "Γ"}, "cell": {"about": "One neutral dopant in a periodic cell with the undoped lattice, so the dopants form an ordered array, all of them substitutional, with no pairs, clusters or compensating defects. It doesn't show whether so much can be dissolved, or how much of it would be active in a real sample. In particular, one neutral dopant can't form a negative DX centre by taking another's electron.", "formula": "In32Al32P63S", "nearest_dopants_apart_ang": 16.1, "vectors_ang": [[16.066, 0.0, 0.0], [0.0, 16.066, 0.0], [8.033, 8.033, 11.388]]}, "structure": {"method": "r²SCAN in VASP 6.6.1 (our patched build), on a k-mesh of 3×3×3, through Γ, with our own optimiser. PBEsol first relaxed 6 starts with no symmetry in a cell of 64 atoms: the dopant on its site, with its neighbours moved out or in, with a bond broken in either of two ways, and shaken. r²SCAN then relaxed the lowest few there, each with the symmetry that it nearly had, and the best once more with no symmetry and a bond stretched. The lowest, and up to three others that might be lower at this concentration, were then relaxed in this cell. A form with less symmetry is taken only if it's lower by about 0.03 eV. In r²SCAN, a dopant whose valence differs from the replaced atom's began with a moment, and unless one is given lost it, or was lower without it. A hybrid's own relaxation, which wasn't run, might trap a carrier that this leaves free.", "site": "P site, beside 2 Al and 2 In", "point_group": "mm2", "keeps_the_site's_symmetry": true, "dopant's_move_ang": 0.02, "bonds_ang": ["Al 2.422", "Al 2.422", "In 2.670", "In 2.670"], "the_replaced_atom's_bonds_ang": ["Al 2.389", "Al 2.389", "In 2.538", "In 2.538"], "atoms_near_the_dopant_ang": ["S 0.000 0.000 0.000", "Al 2.037 0.000 1.311", "Al -2.037 0.000 1.311", "In 0.000 -2.104 -1.643", "In 0.000 2.104 -1.643", "P 1.997 -2.007 2.565", "P 1.997 2.007 2.565", "P -1.997 -2.007 2.565", "P -1.997 2.007 2.565", "P 4.002 0.000 -0.021", "P -4.002 0.000 -0.021", "P 0.000 4.012 -0.002", "P 0.000 -4.012 -0.002"]}, "lattice_strain": {"no_result": "It's left out, as this cell's k-mesh is too coarse. "}, "bands": {"method": "Each method is a self-consistent run in VASP 6.6.1 (our patched build) on the structure above, with a Gaussian smearing of 0.08 eV and no spin–orbit coupling. Our own script unfolds its orbitals by projecting them on the host's Bloch states. A doped cell's band edge is where most of the weight of the host's edge state has gone, so the dopant's own states may lie in the gap beyond it. Where the dopant splits degenerate states, an edge or valley is the mean of those that fold onto one k-point of the cell. Changes are from the same cell with no dopant, and an edge's own shift is against the mean potential at the cores of the host's atoms beyond the dopant's neighbours. A share on an atom is that of the weight within all the atoms' spheres. Carriers count as free where over half of their orbital (or 35%, if that gives a whole number of them) lies on the host's few states nearest the edge, or nearly all on its nearest dozen, and the edge itself holds some. Two filled orbitals that share one such state evenly count as one. The plane waves reach 330 eV, with the PAW files Al_GW, In_d_GW, P_GW and S_GW. The undoped host's Fermi surface for that many carriers comes from fine k-meshes of its primitive cell, in the same method, at 0 K, and gives the rigid bands' values. The unfolded band's shift and slope at 4 pairs of k-points then give the values with the dopant, and those with the same carriers in a uniform background in its place. Those points lie away from the array's Bragg planes, on HSE06's surface for the nearest of 0.5, 1, 2 or 3 carriers in the cell. An ordered array also slows an orbital just by mixing in the host's states that it folds nearby, as a random alloy wouldn't. So the slope is divided by that which the same mixture of up to 14 of the nearest would have in the rigid bands. The Fermi level and the edges keep the array's repulsion between those states, except among nearly level ones, whose mean is taken. The optical mass is ne²/ε₀ωp², with ωp unscreened, so a measured plasma edge lies lower by about √ε∞. It has no enhancement by phonons. None of these functionals has the carriers' dynamical screening, which narrows a real doped crystal's gap, and only the hybrid has part of their exchange.", "known_error": "The masses missed our check against measured plasma energies: for 10 pairs of host and dopant, HSE06's median error was 32%, and the meta-GGAs' 19 to 34%. In HSE06, Mo in In₂O₃ got no mass, and counts as a miss. P in Ge was within 1%, Sn in In₂O₃ about 10% too light, C in GaAs 45% too heavy, and Nb in SrTiO₃ 65% too light. Two labs' masses for Al in ZnO themselves differ by a factor of 1.8. The rise of the absorption edge, or of the Fermi level over the valence edge, missed our check: for 10 donors in oxides and GaN, HSE06's was always above the measured one, by a median of 0.24 eV, or 82%, and the meta-GGAs' by 0.23 to 0.29 eV. It had the right order in 39 of the 41 pairs of one lab's samples that differ by over 0.05 eV. The gap's narrowing by carriers missed our check: for Si in β-Ga₂O₃ and Zn in GaAs, HSE06 gave only about 12% of that inferred from measurements, and the meta-GGAs about 5%. In our tests on F in ZnO and Al in Si, a cutoff of 620 eV with finer grids moved the meta-GGAs' change of gap, Fermi level and mass by at most 1%. For Al in 54 atoms of Si, a finer k-mesh moved HSE06's by 3%, 1% and under 1%. The array's shape matters. For 147 dopants in two shapes of cell, scaled to one concentration, r²SCAN's change of gap differed by a median of 0.012 eV (28% of it), and for one in ten by over 0.04 eV, or more than its own size. Between two shapes of cell, for 120 donors and acceptors in r²SCAN, the dopant's effect on the Fermi level differed by a median of 0.006 eV (2% of its depth), and for one in ten by over 0.04 eV (9%). Its effect on the mass differed by under 4% of the mass for nine in ten. ", "r²SCAN, a meta-GGA": {"k_mesh": "3×3×3, through Γ", "spin": "It was run without spin.", "outcome": "Each dopant gives 1 free electron to the host's conduction band, or 3.4×10²⁰ cm⁻³.", "undoped_gap_eV": 1.919, "gap_change_eV": -0.017, "conduction_edge": {"shift_eV": -0.04, "weight_kept_percent": 87, "on_the_dopant_percent": 2.9, "split_between": [{"shift_eV": -0.099, "weight_percent": 37}, {"shift_eV": 0.003, "weight_percent": 50}, {"shift_eV": 0.101, "weight_percent": 12}]}, "valence_edge": {"shift_eV": -0.023, "weight_kept_percent": 98, "on_the_dopant_percent": 0.3}, "next_valleys": [{"band": "conduction", "at": "0.21 of the way from Γ to Z", "from_the_edge_when_undoped_eV": 0.133, "change_eV": -0.007}, {"band": "conduction", "at": "R", "from_the_edge_when_undoped_eV": 0.264, "change_eV": 0.0}], "free_electrons": {"with_the_dopant": {"fermi_level_above_the_conduction_edge_eV": 0.175, "fermi_level_above_the_valence_edge_eV": 2.078, "optical_mass_in_electron_masses": 0.434, "unscreened_plasma_energy_eV": 1.04}, "undoped_in_a_uniform_background": {"gap_change_eV": -0.005, "fermi_level_above_the_conduction_edge_eV": 0.182, "optical_mass_in_electron_masses": 0.423, "unscreened_plasma_energy_eV": 1.05}, "undoped_with_rigid_bands": {"fermi_level_above_the_conduction_edge_eV": 0.182, "optical_mass_in_electron_masses": 0.423, "optical_mass_by_axis": {"across c": 0.515, "along c": 0.312}, "unscreened_plasma_energy_eV": 1.05, "states_at_the_fermi_level_per_eV_cm3": 3.5e+21}, "rigid_bands'_change_with_spin_orbit_coupling": {"fermi_level's_depth_eV": 0.023, "optical_mass_percent": 2}}, "band_at_the_fermi_surface": {"slope_over_the_undoped_band's": 0.98, "at_each_pair_of_k_points": [1.03, 0.93, 1.04, 0.93], "with_only_the_seven_nearest_put_down_to_the_array": 0.97, "with_the_array's_own_slowing": 0.95, "weight_kept_percent": 89, "on_the_dopant_percent": 3.1, "mostly_in_its_shell": "s", "on_the_replaced_atom_when_undoped_percent": 0.6}}, "TASK, a meta-GGA made for band gaps": {"k_mesh": "3×3×3, through Γ", "spin": "It was run without spin.", "outcome": "Each dopant gives 1 free electron to the host's conduction band, or 3.4×10²⁰ cm⁻³.", "undoped_gap_eV": 2.309, "gap_change_eV": -0.019, "conduction_edge": {"shift_eV": -0.043, "weight_kept_percent": 98, "on_the_dopant_percent": 1.1}, "valence_edge": {"shift_eV": -0.024, "weight_kept_percent": 97, "on_the_dopant_percent": 0.3}, "next_valleys": [{"band": "conduction", "at": "0.21 of the way from Γ to Z", "from_the_edge_when_undoped_eV": 0.373, "change_eV": -0.005}, {"band": "conduction", "at": "R", "from_the_edge_when_undoped_eV": 0.367, "change_eV": 0.01}], "free_electrons": {"with_the_dopant": {"fermi_level_above_the_conduction_edge_eV": 0.323, "fermi_level_above_the_valence_edge_eV": 2.614, "optical_mass_in_electron_masses": 0.51, "unscreened_plasma_energy_eV": 0.959}, "undoped_in_a_uniform_background": {"gap_change_eV": -0.012, "fermi_level_above_the_conduction_edge_eV": 0.33, "optical_mass_in_electron_masses": 0.503, "unscreened_plasma_energy_eV": 0.966}, "undoped_with_rigid_bands": {"fermi_level_above_the_conduction_edge_eV": 0.329, "optical_mass_in_electron_masses": 0.504, "optical_mass_by_axis": {"across c": 0.589, "along c": 0.39}, "unscreened_plasma_energy_eV": 0.965, "states_at_the_fermi_level_per_eV_cm3": 2.7e+21}}, "band_at_the_fermi_surface": {"slope_over_the_undoped_band's": 0.99, "at_each_pair_of_k_points": [1.02, 0.98, 0.98, 0.98], "with_only_the_seven_nearest_put_down_to_the_array": 0.98, "with_the_array's_own_slowing": 0.97, "weight_kept_percent": 92, "on_the_dopant_percent": 2.2, "mostly_in_its_shell": "p", "on_the_replaced_atom_when_undoped_percent": 0.6}, "notes": ["This method puts another state lowest at the conduction edge's k-point than the others do, so its edge and its change of gap are that state's."]}, "LAK, a meta-GGA made for gaps and bonding": {"k_mesh": "3×3×3, through Γ", "spin": "It was run without spin.", "outcome": "Each dopant gives 1 free electron to the host's conduction band, or 3.4×10²⁰ cm⁻³.", "undoped_gap_eV": 2.322, "gap_change_eV": -0.017, "conduction_edge": {"shift_eV": -0.04, "weight_kept_percent": 87, "on_the_dopant_percent": 3.0, "split_between": [{"shift_eV": -0.101, "weight_percent": 37}, {"shift_eV": 0.005, "weight_percent": 50}, {"shift_eV": 0.126, "weight_percent": 12}]}, "valence_edge": {"shift_eV": -0.023, "weight_kept_percent": 98, "on_the_dopant_percent": 0.3}, "next_valleys": [{"band": "conduction", "at": "0.21 of the way from Γ to Z", "from_the_edge_when_undoped_eV": 0.137, "change_eV": 0.0}, {"band": "conduction", "at": "R", "from_the_edge_when_undoped_eV": 0.323, "change_eV": -0.003}], "free_electrons": {"with_the_dopant": {"fermi_level_above_the_conduction_edge_eV": 0.163, "fermi_level_above_the_valence_edge_eV": 2.468, "optical_mass_in_electron_masses": 0.459, "unscreened_plasma_energy_eV": 1.01}, "undoped_in_a_uniform_background": {"gap_change_eV": 0.001, "fermi_level_above_the_conduction_edge_eV": 0.171, "optical_mass_in_electron_masses": 0.448, "unscreened_plasma_energy_eV": 1.02}, "undoped_with_rigid_bands": {"fermi_level_above_the_conduction_edge_eV": 0.172, "optical_mass_in_electron_masses": 0.448, "optical_mass_by_axis": {"across c": 0.553, "along c": 0.325}, "unscreened_plasma_energy_eV": 1.02, "states_at_the_fermi_level_per_eV_cm3": 3.7e+21}}, "band_at_the_fermi_surface": {"slope_over_the_undoped_band's": 0.98, "at_each_pair_of_k_points": [1.03, 0.92, 1.06, 0.91], "with_only_the_seven_nearest_put_down_to_the_array": 0.96, "with_the_array's_own_slowing": 0.94, "weight_kept_percent": 86, "on_the_dopant_percent": 3.6, "mostly_in_its_shell": "s", "on_the_replaced_atom_when_undoped_percent": 0.6}}, "no_result": {"HSE06": "It wasn't run in this cell."}, "agreement": "The methods agree on the number of free carriers. At the undoped lattice the gap narrows in r²SCAN, TASK and LAK. Against the rigid bands', the optical mass changes by no more than 8% in r²SCAN, TASK and LAK."}, "run_times": ["PBEsol relaxation of a doped cell in VASP, 6 runs (64 atoms): 170 to 548 s each on 8 vCPUs (AMD EPYC, Intel Xeon).", "r²SCAN relaxation of a doped cell in VASP, 3 runs (64 to 128 atoms): 744 to 7,576 s each on 32 vCPUs (AMD EPYC, Intel Xeon).", "r²SCAN bands of the doped cell in VASP (128 atoms): 4,171 s on 32 vCPUs (AMD EPYC).", "r²SCAN bands of the undoped cell in VASP (128 atoms): 2,652 s on 32 vCPUs (AMD EPYC).", "r²SCAN bands of the undoped cell with carriers in a uniform background in VASP (128 atoms): 2,495 s on 32 vCPUs (Intel Xeon).", "TASK bands of the doped cell in VASP (128 atoms): 2,485 s on 32 vCPUs (Intel Xeon).", "TASK bands of the undoped cell in VASP (128 atoms): 2,359 s on 32 vCPUs (AMD EPYC).", "TASK bands of the undoped cell with carriers in a uniform background in VASP (128 atoms): 3,772 s on 32 vCPUs (AMD EPYC).", "LAK bands of the doped cell in VASP (128 atoms): 2,286 s on 32 vCPUs (AMD EPYC).", "LAK bands of the undoped cell in VASP (128 atoms): 2,776 s on 32 vCPUs (Intel Xeon).", "LAK bands of the undoped cell with carriers in a uniform background in VASP (128 atoms): 2,781 s on 32 vCPUs (AMD EPYC).", "r²SCAN stress of the doped cell in VASP (128 atoms): 5,129 s on 32 vCPUs (AMD EPYC).", "r²SCAN stress of the undoped cell in VASP (128 atoms): 1,958 s on 32 vCPUs (AMD EPYC)."]}